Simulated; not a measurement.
{"formula": "MgHgSe2", "space_group": "P3m1", "property": "point defect", "of": {"defect": "Mg on Hg's site"}, "method": {"name": "r²SCAN+rVV10 supercell at one k-point, searched from several starting structures in PBEsol, corrected for its size, and set against HSE06's band edges", "program": "VASP 6.6.1, with our DFT code for the band edges and the permittivity, and pydefect 0.10.1 for the correction"}, "notes": ["Charges from +2 to −2 were calculated, in a supercell of 48 atoms whose images lie 11.0 Å apart. There, at one mean-value k-point, away from Γ, VASP relaxed 17 defect structures with PBEsol, and then, with r²SCAN+rVV10, the best at each charge that the defect held. A relaxation stops, often at its first step in the second functional, once it is predicted to gain under 4 meV more in the first or 8 meV in the second, and that gain is counted. One that runs out of steps may have up to 50 meV left. The size correction (after Kumagai and Oba) uses a static permittivity of 10.8 to 13.1 by axis.", "An electron that might trap itself beside it wasn't sought. Only the nearest neighbours are listed, so longer bonds may be left out.", "The remaining notes are on the crystal's structure and ground state.", "Without spin–orbit coupling, a narrow gap in r²SCAN+rVV10 of a compound of Sb, Te, Hg or Tl can be too wide as well as too narrow."], "caution": "Some of these results are doubtful; see the notes after them.", "structure": {"cell": {"a": 4.279, "c": 6.94}, "sites": [["Mg", "1a", 0, 0, 0], ["Hg", "1b", "1/3", "2/3", 0.4892], ["Se", "1a", 0, 0, 0.6283], ["Se", "1b", "1/3", "2/3", 0.106]], "relaxed_in": "r²SCAN+rVV10", "starting_structure": "a calculated one from the Open Quantum Materials Database"}, "values": {"host_band_gap_eV": 1.15, "stable_charges": [0], "transition_levels": [], "formation_energy_with_fermi_level_at_valence_band_top_eV": {"+2": 0.62, "0": -0.07}, "formation_energy_with_fermi_level_in_mid_gap_eV": -0.07, "growth_for_these_energies": {"favours_the_defect": "most", "chemical_potentials_from_elements_at_0_K_eV": {"Mg": -2.44, "Hg": 0.0}, "in_equilibrium_with": ["the phases into which the crystal would decompose, in its place", "solid HgSe from the Materials Project", "solid MgSe from the Materials Project"]}}, "ground_state": {"method": "r²SCAN+rVV10", "program": "our DFT code", "energy_above_hull_meV_per_atom": 38, "magnetic_order": "none"}, "notes_on_the_results": {"notes": ["Aligned by the mean electrostatic potential, HSE06's valence-band top lies 0.27 eV below r²SCAN+rVV10's, and its conduction-band bottom 0.22 eV above r²SCAN+rVV10's, whose gap is 0.66 eV with the supercell's settings. These values leave out spin–orbit coupling, which narrows the ground state's gap by 0.09 eV. Unless it is said below, a deep level stays put while those edges move, so its depth changes by that edge's shift.", "The defect is neutral at every Fermi level, with no level in the gap. No positive state was found to be stable in the gap (though the crossing (+2/0) lies only 0.34 eV inside the valence band).", "At a charge of 0, it has 4 Se at 2.55 Å, where Hg had 4 Se at 2.65 Å.", "At a charge of +2 it or the atoms near it can rearrange, but the best such structure that was found misses being stable by 0.69 eV where it comes nearest: it has 4 Se at 2.46 to 2.59 Å, where Hg had 4 Se at 2.65 Å, and lies 0.5 Å off the site, and 2 Se atoms have moved 0.9 to 1.0 Å off their sites, and two Se have formed a bond of 2.44 Å.", "These energies put the crystal 38 meV per atom above its competing phases of other formulas, so it is taken as level with them, which narrows the chemical potentials' range or fixes them.", "When neutral it costs about nothing, so it mixes freely with the host.", "Another form of this crystal is 3 meV per atom lower, so this one may be unstable to a distortion that this supercell can't hold."], "on_the_method": {"known_error": "This sort of defect wasn't checked systematically, but donors' levels deeper than 0.1 eV were 0.4 eV from measured ones on average, and anion vacancies' 0.6 eV; formation energies were 0.5 eV off for Schottky and Frenkel pairs, nearly all in halides, and a like calculation of neutral oxygen vacancies was 0.8 eV off."}}, "run_times": {"this_property": ["Our DFT code, r²SCAN single point, 2 runs (4 atoms): 5 s (108 k-points) and 10 s (450 k-points) on 4 vCPUs (AMD EPYC).", "Our DFT code, r²SCAN single point with band energies, 2 runs (4 atoms, 243 k-points): 5 s (bands at 4 k-points) and 13 s (bands at 173 k-points) on 4 vCPUs (AMD EPYC).", "Our DFT code, HSE06 single point (4 atoms, 196 k-points): 22 s on 16 vCPUs (AMD EPYC).", "Our DFT code, r²SCAN single point with band energies (4 atoms, 240 k-points, bands at 4 k-points): 7 s on 4 vCPUs (AMD EPYC).", "Our DFT code, r²SCAN DFPT Γ-point phonons, permittivity and Born charges with their ground state (4 atoms, 450 k-points, further k-points of its own for the field's response): 26 s on 16 vCPUs (AMD EPYC).", "pydefect, finite-size charge corrections, 14 runs: 2 s each on 4 vCPUs (AMD EPYC), summing to 28 s.", "Its runs, timed or not, include those on the perfect crystal, and any on an element, but not those behind its hull of competing phases."]}}